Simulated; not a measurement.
{"formula": "YbNiGa4", "space_group": "Cmcm", "property": "electric field gradients and quadrupole couplings", "method": {"name": "r²SCAN", "program": "our DFT code", "known_error": "In our tests on 74 crystals, 83 quadrupole couplings of various elements lay typically 10% from the measured ones, and within 25% four times in five, though small ones can be far off."}, "notes": ["The gradients are for atoms at rest. Vzz is the tensor's principal value of largest size. A coupling is the size of eQVzz/h, for the isotope's tabulated quadrupole moment Q (Stone, IAEA, INDC(NDS)-0833, 2021). A site's number counts its element's sites in the structure's order.", "Spin–orbit coupling is left out, which can move the gradients at and beside Yb. In our tests it moved some heavy elements' by next to nothing, and Bi's in Bi₂Se₃ by over half.", "The gradient at Ni is less sure than the known error says. In our repeats of gradients over 0.3 × 10²¹ V/m² that passed our other checks, our DFT code's and VASP's sizes differed by over a quarter at 17 of 48 sites of Ni and 12 of 44 of Ir, against 4% of all others.", "The remaining notes are on the crystal's structure and ground state.", "r²SCAN binds trivalent Yb too weakly, by about 0.6 eV for each Yb atom beyond its usual error, and divalent YbCl₂ by 0.4, in our tests against measurement. It also puts Yb's filled 4f levels too high, which narrows the gap of a compound of divalent Yb or closes it."], "caution": "Some of these results are doubtful; see the notes after them.", "values": {"sites": {"Yb": {"Vzz_1e21_V_per_m2": null}, "Ni": {"Vzz_1e21_V_per_m2": -1.23, "asymmetry": 0.85, "isotope": "61Ni", "quadrupole_coupling_size_MHz": 4.82, "highest_NQR_line_MHz": 2.68}, "Ga1": {"Vzz_1e21_V_per_m2": 4.63, "asymmetry": 0.8, "Vzz_axis": "at 49° to its shortest bond (to Ga)", "isotope": "69Ga", "quadrupole_coupling_size_MHz": 19.1, "highest_NQR_line_MHz": 10.5}, "Ga2": {"Vzz_1e21_V_per_m2": -10.2, "asymmetry": 0.19, "Vzz_axis": "along b (towards a neighbouring Ni)", "isotope": "69Ga", "quadrupole_coupling_size_MHz": 42.3, "highest_NQR_line_MHz": 21.3}, "Ga3": {"Vzz_1e21_V_per_m2": 6.01, "asymmetry": 0.75, "Vzz_axis": "at 50° to its shortest bond (to Ni)", "isotope": "69Ga", "quadrupole_coupling_size_MHz": 24.8, "highest_NQR_line_MHz": 13.5}}}, "structure": {"cell": {"a": 4.066, "b": 15.254, "c": 6.43}, "sites": [["Yb", "4c", 0, 0.3802, 0.25], ["Ni", "4c", 0, 0.7221, 0.25], ["Ga", "4a", 0, 0, 0], ["Ga", "4c", 0, 0.5704, 0.25], ["Ga", "8f", 0, 0.1863, 0.0497]], "relaxed_in": "r²SCAN", "starting_structure": "a calculated one from the Materials Project"}, "ground_state": {"method": "r²SCAN", "program": "our DFT code", "energy_above_hull_meV_per_atom": 0, "magnetic_order": "none"}, "notes_on_the_results": {"notes": ["In 10²¹ V/m², Vzz comes out as +9.79 (asymmetry 0.20) at Yb. That isn't given as a value, since the f shell may be partly filled, and this calculation can't be relied on for which of its orbitals are filled.", "By Löwdin's projections, Ga1's p orbital along the axis of Vzz holds 0.57 electrons, and the two across it 0.69 each on average; Ga2's p orbital along the axis of Vzz holds 0.79 electrons, and the two across it 0.61 each on average; Ga3's p orbital along the axis of Vzz holds 0.66 electrons, and the two across it 0.78 each on average. These counts move charge from anions to cations, so they compare only between sites with like neighbours, and to about 0.03 electron. In our tests an imbalance of under 0.2 electron followed the gradient poorly.", "At Ni, a coarser mesh of k-points may change the gradient by up to a quarter, or by 0.04 × 10²¹ V/m² where it is small.", "Where the asymmetry is near 1, Vzz's sign and axis say little.", "The remaining notes are on the crystal's structure and ground state.", "Spin–orbit coupling takes the ground state's density of states at the Fermi level from 0.37 to 0.50 per eV per atom."]}, "run_times": {"this_property": ["Our DFT code, r²SCAN single point with electric field gradients, 2 runs (12 atoms): 18 s (480 k-points) and 31 s (1,080 k-points) on 16 vCPUs (AMD EPYC).", "Our DFT code, r²SCAN single point (12 atoms, 480 k-points): 25 s on 16 vCPUs (AMD EPYC).", "Together these used 20 vCPU-minutes."]}}